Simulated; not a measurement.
{"formula": "AgCuPO4", "space_group": "I-4", "property": "band gap and magnetic moments under pressure", "method": {"name": "r²SCAN, from cells of slightly less and more volume with the shape and atoms relaxed, at 0 K", "program": "dft", "known_error": "In our tests of r²SCAN on nine mostly stiff crystals without moments, the gap's dE/d ln V was on average 1.0 eV from the measured one and its dE/dP 7 meV per GPa, though a soft crystal's error per GPa can be many times that, and those tests say nothing of a magnet's slopes."}, "notes": ["The remaining notes are on the crystal's structure and ground state.", "r²SCAN binds monovalent Cu in oxides too weakly against divalent Cu and the metal, by about 0.1 eV for each Cu atom in our test against measurement. So it makes Cu₂O unstable against CuO and Cu, though the real one is stable.", "r²SCAN can choose the wrong magnetic order, or give one to a crystal that really has none."], "caution": "Some of these results are doubtful; see the notes after them.", "values": {"gap_slope_with_pressure_meV_per_GPa": 15.9, "gap_slope_with_log_volume_eV": -0.83, "least_direct_gap_slope_with_log_volume_eV": -1.03, "log_moment_slope_with_log_volume": 0.09, "hydrostatic_bulk_modulus_GPa": 52.3}, "structure": {"cell": {"a": 5.528, "c": 5.864}, "sites": [["Ag", "2a", 0, 0, 0], ["Cu", "2b", 0, 0, 0.5], ["P", "2c", 0, 0.5, 0.25], ["O", "8g", 0.1309, 0.3091, 0.3984]], "relaxed_in": "r²SCAN", "starting_structure": "a calculated one from the Alexandria database"}, "ground_state": {"method": "r²SCAN", "program": "dft", "energy_above_hull_meV_per_atom": 31, "band_gap_eV": 0.68, "magnetic_order": "antiferromagnetic"}, "notes_on_the_results": {"notes": ["With 2% less and more volume (steps of 0.02 in ln V), and the shape and atoms relaxed, in the same magnetic order, the pressure changes by +1.11 and −0.98 GPa, which is a bulk modulus of 52.3 GPa. Each 1% of volume changes a by −0.03% and c by 1.07%.", "The r²SCAN gap changes by +18 meV when squeezed and by −15 meV when stretched, so dE/d ln V is −0.83 eV and dE/dP is 15.9 meV per GPa.", "The least direct gap changes by +21 meV when squeezed and by −21 meV when stretched, so its dE/d ln V is −1.03 eV and its dE/dP is 19.7 meV per GPa.", "The integral of the spin density's size, which is 0.14 μB per atom, changes by −0.18% when squeezed and by +0.17% when stretched, so d ln m/d ln V is 0.09.", "A slope of under 1 eV in the volume is within the method's error, so even its sign is unsure.", "The remaining notes are on the crystal's structure and ground state.", "Another structure of this formula, a measured one (COD 4332531) in space group P2_1/c, lies 28 meV per atom below the crystal.", "Without a U, the gap in r²SCAN of a compound with moments on an open d shell can be several times too narrow."]}, "run_times": {"this_property": ["r²SCAN relaxation in a fixed cell, 5 runs (28 atoms, 5×5×5 k-mesh, spin-polarised): from 70 s to 2.1 min (both of those: 3 steps) on 16 vCPUs (Intel Xeon), summing to 8.2 min.", "r²SCAN single point with band energies, 3 runs (28 atoms, 5×5×5 k-mesh, bands at 16 k-points, spin-polarised): 32 to 42 s each on 16 vCPUs (Intel Xeon), summing to 1.9 min.", "Together these used 2.7 vCPU-hours."]}}